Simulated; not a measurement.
{"formula": "ScTi4Co5", "space_group": "P4/mmm", "property": "relaxed structure and formation energy", "method": {"name": "r²SCAN", "program": "dft", "known_error": "On magnetic metals in our tests, it missed measured formation enthalpies by 0.08 eV per atom and volumes by 2% on average. Its competing phases and elements may have used any of our builds. Put on one zero, their energies agreed within 0.13 meV per atom in nine of ten, but about one magnetic run in fifty ended in another state."}, "notes": ["A learned potential took the relaxation's first steps, and DFT finished it. No distortion of lower symmetry was looked for, except any that an order of spins or orbitals brings, so the crystal may be unstable against one.", "The hull is built from a list of measured and predicted phases of these elements, in the same method. Most of those were relaxed by a learned potential and then loosely by DFT, which in a few left the potential's cell as it was.", "In our tests the cohesive energies of 22 transition metals missed by 0.4 eV per atom on average, and a compound carries its elements' errors in proportion.", "The states at the Fermi level are averaged over about 0.1 eV.", "A label such as Ti1 counts that element's sites, in the structure's order.", "The formation energy is relative to hcp Sc (ferromagnetic in r²SCAN, unlike the real metal; the moments lower that metal by about 40 meV per Sc atom), ω-Ti (lower in r²SCAN than its usual form) and ferromagnetic fcc Co (lower in r²SCAN than its usual form).", "Our list of phases has no other structure of this formula, so none was compared.", "r²SCAN puts the magnetic metals Cr, Fe and Co too low in energy beside many of their compounds, so one that has been made can seem unstable, most of all where that element is among its competing phases. In our tests, the formation energies of CoSb, Co₂P, Zr₂Co, HfCo₂, FeGe, FeSi and Cr₃Si lay about 0.1 to 0.2 eV per atom above measured ones, but those of Pt's alloys with Cr or Fe (CrPt₃, FePt, FePt₃ and Fe₃Pt) lay about as far below.", "r²SCAN can give a metal moments that are too large, or that the real one lacks, and can choose the wrong order."], "values": {"formation_energy_eV_per_atom": -0.397, "energy_above_hull_meV_per_atom": 2, "cohesive_energy_eV_per_atom": 5.04, "band_gap_eV": 0.0, "states_at_fermi_level_per_eV_per_atom": 0.51, "unenhanced_sommerfeld_coefficient_mJ_per_K2_per_mol_of_atoms": 1.2, "density_g_per_cm3": 6.4, "volume_Å3_per_atom": 13.78, "magnetic_order": "ferromagnetic", "kind_of_order_is_decided_in_this_method": true, "net_moment_μB_per_formula_unit": 3.84, "dimensions_of_bonding": 3, "is_polar": false, "nearest_neighbours_Å": {"Ti–Co": 2.53, "Sc–Co": 2.75}, "neighbours": {"Sc": "8 Co at 2.75 Å, 4 Sc at 3.01 Å and 2 Ti at 3.11 Å", "Ti1": "8 Co (4 at 2.53 and 4 at 2.62 Å), 5 Ti (1 at 2.99 and 4 at 3.01 Å) and 1 Sc at 3.11 Å", "Ti2": "8 Co (4 at 2.59 and 4 at 2.60 Å) and 6 Ti (1 at 2.98, 1 at 2.99 and 4 at 3.01 Å)", "Co1": "8 Ti at 2.60 Å and 6 Co (2 at 2.95 and 4 at 3.01 Å)", "Co2": "4 Ti at 2.53 Å, 4 Sc at 2.75 Å and 5 Co (1 at 2.89 and 4 at 3.01 Å)", "Co3": "8 Ti (4 at 2.59 and 4 at 2.62 Å) and 6 Co (1 at 2.89, 1 at 2.95 and 4 at 3.01 Å)"}, "lowest_mixture_of_other_formulas": [{"formula": "ScTi2Co3", "space_group": "P4/mmm", "share_of_atoms": 0.6, "formation_energy_eV_per_atom": -0.393, "structure_is_from": "OQMD"}, {"formula": "TiCo", "space_group": "Pm-3m", "share_of_atoms": 0.4, "formation_energy_eV_per_atom": -0.408, "structure_is_from": "the Materials Project"}], "energy_above_that_mixture_meV_per_atom": 2}, "structure": {"cell": {"a": 3.013, "c": 15.179}, "sites": [["Sc", "1a", 0, 0, 0], ["Ti", "2g", 0, 0, 0.2047], ["Ti", "2g", 0, 0, 0.402], ["Co", "1d", 0.5, 0.5, 0.5], ["Co", "2h", 0.5, 0.5, 0.1147], ["Co", "2h", 0.5, 0.5, 0.3054]], "relaxed_in": "r²SCAN", "before_relaxation": {"source": "a calculated one from the Alexandria database", "space_group": "P4/mmm", "cell": {"a": 2.987, "c": 15.209}, "sites": [["Sc", "1a", 0, 0, 0], ["Ti", "2g", 0, 0, 0.2078], ["Ti", "2g", 0, 0, 0.4033], ["Co", "1d", 0.5, 0.5, 0.5], ["Co", "2h", 0.5, 0.5, 0.1193], ["Co", "2h", 0.5, 0.5, 0.3082]]}}, "notes_on_the_results": {"notes": ["The relaxed crystal is itself among the listed phases, one from Alexandria."]}, "run_times": {"relaxation_and_ground_state": ["The learned potential PET-OMat, first guess at the structure, which DFT may not use (10 atoms): 9 s on 4 vCPUs (AMD EPYC).", "r²SCAN single point, 2 runs (10 atoms, spin-polarised): 19 s (64 k-points) and 38 s (324 k-points, light settings) on 4 vCPUs (AMD EPYC).", "r²SCAN relaxation, 3 runs (spin-polarised): from 16 s (10 atoms, 324 k-points, 6 steps) to 72 s (20 atoms, 140 k-points, 6 steps) on 16 vCPUs (AMD EPYC), summing to 1.7 min.", "r²SCAN single point, 8 runs (10 atoms, light settings): from 10 s (324 k-points) to 28 s (512 k-points, spin-polarised) on 4 vCPUs (AMD EPYC), summing to 2.4 min.", "r²SCAN single point, 23 runs (spin-polarised): from 10 s (10 atoms, 676 k-points) to 64 s (40 atoms, 128 k-points, light settings) on 16 vCPUs (AMD EPYC), summing to 7.9 min.", "r²SCAN single point with band energies (10 atoms, 676 k-points, bands at 169 k-points, spin-polarised): 15 s on 16 vCPUs (AMD EPYC).", "Together these used 2.9 vCPU-hours."]}}